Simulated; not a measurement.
{"fragment": "Rh(hfac)(CO)", "formula": "RhC6HO3F6", "abbreviations": {"hfac": "hexafluoroacetylacetonate, C5HO2F6"}, "face": "Rh(111)", "about": "Part of a network of reactions for the thermal atomic layer deposition of Rh on itself. The slab was cut from the crystal at rev-vdW-DF2's lattice (a = 3.811 Å), and is 6.6 Å thick, with its lowest 50% of atoms held. In rev-vdW-DF2's tests of this slab with Cl, CO and an adatom, a finer k-mesh than the energies' moved an energy of adsorption by up to 0.01 eV (0.6%), a wider cell (where the site was the same) by 0.04 eV (2.1%), and more held layers by 0.06 eV (3.0%), where the percentages are of those energies' mean size. The clean slab has no moment in rev-vdW-DF2, but r²SCAN+rVV10 has a magnetic state that is 3 meV an atom lower, which isn't used.", "method": "Plane-wave PAW DFT. rev-vdW-DF2 made the structures and vibrations, from starts that learned potentials proposed, and r²SCAN+rVV10, optB88-vdW and RPBE are single points on those structures. optB88-vdW is close kin to rev-vdW-DF2, so their agreement shows little, and RPBE has no dispersion, so it binds large fragments too weakly. A star marks what is adsorbed. Each fragment is alone in its cell on a clean face, where a film that grows is crowded and rough. Energies are electronic, with no zero-point energy unless they say so. The slab is Rh100, with its lowest 50 atoms held, in a cell of 1.57 nm² by 25 Å, with a dipole correction. Its k-mesh is 2×2 shifted for structures and 3×3 for energies, which are extrapolated from a Gaussian smearing of 0.2 eV. Each energy had a search for lower electronic states. rev-vdW-DF2's also tested for a magnet, and the other methods have spin only where it found one. Free molecules and solids were relaxed in rev-vdW-DF2 too, in cells and meshes of their own, and each method has one cutoff for them and the slab. Atoms count as bonded within 1.22 times the sum of their covalent radii plus 0.1 Å, and hollows of different stacking aren't told apart. Wavenumbers are with the slab held still, so by the reduced mass the stretch of a bond to one of its atoms is too low, by up to about half where that atom is much the lighter.", "search": "The learned potential PET-MAD relaxed 112 starts, which were made by docking it at random sites. It then tried 96 changes to the lowest. Another learned potential relaxed 144 more starts. DFT relaxed 4 of the proposed structures.", "known_errors": ["Against 9 binding energies of H, O and small molecules on Ru, Rh and Ir, derived from measurements, the mean absolute error was 0.33 eV (29% of the mean size) in rev-vdW-DF2, 0.49 (43%) in r²SCAN+rVV10, 0.33 (29%) in optB88-vdW and 0.29 (25%) in RPBE. In rev-vdW-DF2, all of them were too strong. RPBE's error is mostly that of NH₃ and two alkanes, which it binds too weakly or not at all. In rev-vdW-DF2, 7 differences between them of over 0.2 eV (0.61 on average) were 25% off, and 100% had the right sign. So rev-vdW-DF2 missed our pass mark (0.2 eV and 25%, with differences under 50% off and 85% right in sign). Trends between faces are barely tested. No measured case had a halogen, a precursor or a large ligand, or was on Mo or a compound.", "In all 26 whole reactions that were checked against tabulated enthalpies (of metal halides, carbonyls and RuO₄), all four methods put the way from the gaseous precursor to the film too far uphill, by a mean 1.6 to 1.9 eV a molecule (47% to 57% of the mean size). Their spread doesn't show this error, and how it's shared among the steps is unknown.", "A random 75 early fragments were searched again, about three times as hard and from another seed. In rev-vdW-DF2 that found a state over 0.1 eV lower (3% of a mean formation energy) in 6 of them, by at most 0.8 eV. The larger ones among them had had about 50 to 65 starts on PET-MAD, where later ones have 112."], "first_starts_that_became_something_else_on_PET-MAD": {"Rh(CF3C(O)CHC(CF)O)(CO)* + 2 F*": 1}, "formation_energy_eV": {"reaction": "Rh(solid) + 6 CH4(g) + 3 H2O(g) + 6 HF(g) → Rh(hfac)(CO)* + 17.5 H2(g)", "rev-vdW-DF2": 10.15, "r²SCAN+rVV10": 10.59, "optB88-vdW": 9.62, "RPBE": 13.85, "range": "4.23 eV, 38% of their mean size (0.97 eV without RPBE)", "signs": "agree"}, "in_rev-vdW-DF2": {"bonded": "Rh to 3 Rh; C to 1 Rh (×3); O to 1 Rh", "bonds_to_the_slab_Å": {"Rh1–Rh(s)": [2.45, 2.64, 2.67], "C2–Rh(s)": [2.04], "C6–Rh(s)": [2.29], "C8–Rh(s)": [2.1], "O9–Rh(s)": [2.27]}, "own_bonds_Å": {"Rh1–C2": 1.96, "C2–O3": 1.18, "Rh1–O4": 2.1, "O4–C5": 1.26, "C5–C6": 1.44, "C6–C8": 1.5, "Rh1–O9": 2.13, "C8–O9": 1.39, "C8–C10": 1.54, "C10–F11": 1.36, "C10–F12": 1.36, "C10–F13": 1.36, "C5–C14": 1.55, "C14–F15": 1.35, "C14–F16": 1.35, "C14–F17": 1.35}, "bader_charge_e": -0.68, "bader_charges_e": {"Rh1": 0.56, "C2": 0.84, "O3": -1.07, "O4": -1.05, "C5": 0.82, "C6": -0.11, "C8": 0.49, "O9": -0.97, "C10": 1.73, "F11": -0.64, "F12": -0.61, "F13": -0.64, "C14": 1.77, "F15": -0.61, "F16": -0.63, "F17": -0.64}, "work_function_eV": {"clean": 5.42, "with_it": 5.74}, "d_band_centre_of_the_bonded_atoms_when_clean_eV": -1.77, "largest_move_of_a_slab_atom_Å": 0.22, "wavenumbers_cm-1": "37 39 49 53 59 64 73 89 108 116 151 171 188 201 204 236 252 269 313 332 356 391 404 432 449 475 481 492 508 550 565 625 652 681 732 753 814 886 961 1034 1062 1083 1091 1110 1126 1165 1209 1374 1467 1824 3037", "poses_and_their_eV_above_it_on_the_structures_mesh": [["Rh to 3 Rh; C to 1 Rh (×3); O to 1 Rh", 0.0], ["Rh to 3 Rh; C to 1 Rh (×4); O to 1 Rh", 0.03], ["Rh to 3 Rh; C to 1 Rh (×2); O to 1 Rh", 0.12]], "structure_Å": "Rh1 0.00 0.00 2.04; C2 0.67 -1.83 2.19; O3 1.07 -2.57 3.02; O4 -1.75 -0.48 3.09; C5 -2.83 0.14 2.86; C6 -3.01 1.41 2.20; H7 -3.95 1.89 2.47; C8 -1.90 2.41 2.07; O9 -0.56 2.05 2.09; C10 -2.08 3.59 3.04; F11 -1.19 4.59 2.82; F12 -1.90 3.17 4.32; F13 -3.33 4.13 2.98; C14 -4.06 -0.50 3.55; F15 -3.89 -0.44 4.89; F16 -4.18 -1.81 3.22; F17 -5.22 0.11 3.26; Rh(s) 0.34 -1.88 0.18; Rh(s) -1.03 0.43 -0.15; Rh(s) 1.69 0.48 0.06; Rh(s) -3.67 0.51 0.21; Rh(s) -2.35 2.84 0.06; Rh(s) 0.31 2.78 0.12"}, "run_times": ["a search for a fragment's poses with the learned potential PET-MAD (117 atoms): 1,202 s on 16 vCPUs (AMD EPYC).", "relaxations with a learned potential, and not DFT (117 atoms): 34 s on one shared H100.", "rev-vdW-DF2 relaxation of a slab, 5 runs (100 to 117 atoms): 59 to 364 s each on 16 vCPUs (AMD EPYC).", "rev-vdW-DF2 single point on a slab, with a search for lower electronic states, 3 runs (100 to 117 atoms): 37 to 3,029 s each on 16 vCPUs (AMD EPYC, Intel Xeon).", "r²SCAN+rVV10 single point on a slab, with a search for lower electronic states, 2 runs (100 to 117 atoms): 352 to 394 s each on 16 vCPUs (AMD EPYC).", "optB88-vdW single point on a slab, with a search for lower electronic states, 2 runs (100 to 117 atoms): 75 to 318 s each on 16 vCPUs (AMD EPYC, Intel Xeon).", "RPBE single point on a slab, with a search for lower electronic states, 2 runs (100 to 117 atoms): 57 to 130 s each on 16 vCPUs (AMD EPYC).", "rev-vdW-DF2 force constants of an adsorbate by finite differences in the DFT code, 3 runs (117 atoms): 1,252 to 2,409 s each on 16 vCPUs (AMD EPYC, Intel Xeon)."]}